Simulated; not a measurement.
{"formula": "CaBe2P2", "space_group": "P-3m1", "property": "band gap", "method": {"name": "HSE06, without phonons or spin–orbit coupling, but for the values that name the coupling", "program": "dft", "known_error": "In our tests on 150 semiconductors to which it gave 1 to 4 eV, HSE06 missed the measured gap by 0.3 eV on average, and was up to about 1 eV too narrow in ionic ones."}, "structure": {"cell": {"a": 3.742, "c": 6.604}, "sites": [["Ca", "1a", 0, 0, 0], ["Be", "2d", "1/3", "2/3", 0.3777], ["P", "2d", "1/3", "2/3", 0.7158]], "relaxed_in": "r²SCAN", "starting_structure": "a calculated one from the Materials Project"}, "values": {"band_gap_eV": 1.38, "gap_type": "indirect", "valence_top_at": "Γ", "conduction_bottom_at": "M", "least_direct_gap_eV": 2.18, "least_direct_gap_at": "Γ", "band_gap_with_spin_orbit_eV": 1.36}, "ground_state": {"method": "r²SCAN", "program": "dft", "energy_above_hull_meV_per_atom": 0, "band_gap_eV": 1.0, "magnetic_order": "none"}, "notes_on_the_results": {"notes": ["The gap with spin–orbit coupling is HSE06's, less the 0.02 eV that the coupling takes from the gap in r²SCAN on this structure."]}, "run_times": {"this_property": ["HSE06 single point with band energies (5 atoms, 196 k-points, bands at 2 k-points): 9 s on 16 vCPUs (AMD EPYC).", "r²SCAN+SOC single point with band energies (5 atoms, 144 k-points, with a search for the band edges over many further k-points): 6 s on 16 vCPUs (AMD EPYC).", "Together these used 4.0 vCPU-minutes.", "Of these, the runs added for a study of the band edges with spin–orbit coupling (methods run: r²SCAN+SOC) used 96 vCPU-seconds.", "A calculation may also rest on runs that weren't added for it."]}}